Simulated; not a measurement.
{"formula": "YAgMnCl6", "space_group": "P-31c", "property": "effective masses", "method": {"name": "r²SCAN+U+rVV10 without spin–orbit coupling or phonons, as the bare bands' conductivity masses, averaged over each edge's carriers at 300 K", "program": "The DFT code and BoltzTraP2 26.3.1", "known_error": "We have no test on magnets, whose masses depend strongly on the functional and the U."}, "notes": ["A carrier's mass is the harmonic mean over directions.", "The distance to the next band is the least at one k-point, among the states within 0.1 eV of the edge.", "The moments are held in their order, which a real crystal may have lost at 300 K. Another order, even of nearly the same energy, can halve or double a heavy mass.", "These masses can depend strongly on the U, and with the same U two codes differed by a quarter in one of our tests. Real carriers in such a crystal may hop as small polarons, which are left out.", "Coordinates of k are in the reciprocal axes of the conventional cell.", "The remaining notes are on the crystal's structure and ground state.", "In our tests on five chlorides and bromides, the gap in r²SCAN with a U was up to 1.5 eV too narrow.", "r²SCAN+U+rVV10 can choose the wrong magnetic order, or give one to a crystal that really has none."], "structure": {"cell": {"a": 6.573, "c": 11.861}, "sites": [["Ag", "2b", 0, 0, 0], ["Y", "2c", "1/3", "2/3", 0.25], ["Mn", "2d", "2/3", "1/3", 0.25], ["Cl", "12i", 0.0116, 0.3543, 0.6276]], "relaxed_in": "r²SCAN+U+rVV10 (U = 1.7 eV on Mn)", "starting_structure": "a calculated one from the Alexandria database"}, "values": {"electron_mass_mₑ": 1.6, "electron_masses_by_direction_mₑ": {"in the ab plane": 1.6, "along c": 1.5}, "electron_density_of_states_mass_mₑ": 2.3, "effective_density_of_conduction_states_at_300_K_per_cm3": 8.8e+19, "conduction_bottom_at": "H", "distance_to_the_next_conduction_band_of_its_spin_eV": 0.25, "hole_mass_mₑ": 2.7, "hole_masses_by_direction_mₑ": {"in the ab plane": 2.7, "along c": 2.8}, "hole_density_of_states_mass_mₑ": 3.3, "effective_density_of_valence_states_at_300_K_per_cm3": 1.5e+20, "valence_top_at": "near k = (0.33, 0.33, 0.31)", "distance_to_the_next_valence_band_of_its_spin_eV": 0.0}, "ground_state": {"method": "r²SCAN+U+rVV10", "program": "dft", "energy_above_hull_meV_per_atom": 15, "magnetic_order": "antiferromagnetic"}, "run_times": {"this_property": ["r²SCAN+U+rVV10 single point with band energies, 6 runs (18 atoms, 144 k-points, spin-polarised): from 23 s (bands at 2 k-points) to 2.5 min (bands at 320 k-points) on 16 vCPUs, summing to 7.0 min.", "BoltzTraP2, band interpolation and Boltzmann transport (18 atoms, 16 bands, 226 irreducible k-points): 3 s on 4 vCPUs (AMD EPYC).", "Together these used 1.9 vCPU-hours."]}}